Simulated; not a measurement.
{"formula": "Cs2Pd(SeO3)2", "space_group": "C2/m", "property": "band gap", "method": {"name": "HSE06, without phonons or spin–orbit coupling, but for the values that name the coupling", "program": "dft", "known_error": "We have no test on such crystals, and in our tests on nine compounds of Pd, Pt or Ir without moments, none an oxide, fluoride or chloride, HSE06 missed the measured gap by 0.3 eV on average, either way."}, "notes": ["If this gap lies between the filled and the empty d levels of Pd, excitations within that shell can absorb light far below it.", "HSE06's band edges were sought on its k-mesh, at points where the ground state's bands lie at or near their edges, and where its own levels pointed to a narrower gap. So a place that symmetry doesn't fix is usually taken from those bands, and is only rough.", "Coordinates of k are in the reciprocal axes of the conventional cell."], "values": {"band_gap_eV": 3.39, "gap_type": "direct", "valence_top_at": "near k = (1, 0.45, −0.5)", "conduction_bottom_at": "near k = (1, 0.45, −0.5)", "least_direct_gap_eV": 3.39, "band_gap_with_spin_orbit_eV": 3.38}, "structure": {"cell": {"a": 13.66, "b": 5.375, "c": 7.608, "beta": 121.32}, "sites": [["Cs", "4i", 0.1994, 0, 0.7244], ["Pd", "2a", 0, 0, 0], ["Se", "4i", 0.471, 0, 0.7006], ["O", "4i", 0.3872, 0, 0.1527], ["O", "8j", 0.0804, 0.2487, 0.231]], "relaxed_in": "r²SCAN", "starting_structure": "a calculated one from the Alexandria database"}, "ground_state": {"method": "r²SCAN", "program": "dft", "energy_above_hull_meV_per_atom": 52, "band_gap_eV": 1.9, "magnetic_order": "none"}, "notes_on_the_results": {"notes": ["The valence bands are as high at the zone-boundary point k = (1, 0, −0.5), to within 0.01 eV.", "The gap with spin–orbit coupling is HSE06's, less the 0.01 eV that the coupling takes from the gap in r²SCAN on this structure."]}, "run_times": {"this_property": ["HSE06 single point with band energies (11 atoms, 45 k-points, bands at 7 k-points): 10 s on 16 vCPUs (AMD EPYC).", "r²SCAN+SOC single point with band energies (11 atoms, 45 k-points, with a search for the band edges over many further k-points): 8 s on 16 vCPUs (AMD EPYC).", "Together these used 4.8 vCPU-minutes.", "Of these, the runs added for a study of the band edges with spin–orbit coupling (methods run: r²SCAN+SOC) used 2.1 vCPU-minutes.", "A calculation may also rest on runs that weren't added for it."]}}